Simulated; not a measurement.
{"formula": "MgZrN2", "space_group": "I4_1/amd", "property": "Seebeck coefficient against doping and temperature", "of": {"carriers": "electrons"}, "method": {"name": "Boltzmann equation at a constant relaxation time, on r²SCAN's bands with spin–orbit coupling", "program": "The DFT code and BoltzTraP2 26.3.1", "known_error": "In our tests on 18 doped crystals with gaps under 1 eV in r²SCAN, it missed 76 measured coefficients by 24 μV/K in the median, and nine in ten by under 100."}, "notes": ["BoltzTraP2 interpolated the bands from 135 k-points that symmetry leaves distinct, and misses further points near the edges by about 1 meV.", "Each mass is that of one parabolic band with as many electrons and the same conductivity or Seebeck coefficient. Those are of the electrons alone, and count the undoped crystal's own among them.", "The values without an axis are for grains of all orientations side by side.", "While one sign of carrier conducts, the coefficient depends on how the relaxation time changes with energy, and not on its length. The second set of values has scattering in proportion to the density of states, which in doped crystals missed measurements by more, nearly always falling short, and sometimes had the wrong sign.", "The highest power factor is sought among the dopings of 10¹⁷ to 10²¹ per cm³ that give the coefficient the carriers' own sign, and leave the Fermi level within 0.5 eV of the gap.", "Doping only moves the Fermi level in the static crystal's bands, which is crude at 10²¹ per cm³. Phonon drag and polarons are left out, and whether the crystal can be so doped or so heated isn't calculated."], "caution": "Some of these results are doubtful; see the notes after them.", "values": {"net_doping_per_cm3": [1e+18, 1e+19, 1e+20, 1e+21], "seebeck_coefficient_microvolt_per_K": {"300 K": [-373, -186, -55, null], "600 K": [-464, -269, -104, null], "900 K": [-504, -321, -144, null]}, "seebeck_coefficient_with_scattering_by_density_of_states_microvolt_per_K": {"300 K": [-324, -144, -33, null], "600 K": [-414, -222, -68, null], "900 K": [-462, -271, -99, null]}, "seebeck_coefficient_by_axis_microvolt_per_K": {"a": {"300 K": [-373, -186, -55, null], "600 K": [-463, -269, -103, null], "900 K": [-506, -321, -143, null]}, "c": {"300 K": [-376, -188, -58, null], "600 K": [-467, -273, -108, null], "900 K": [-479, -328, -152, null]}}, "conductivity_over_relaxation_time_1e18_per_ohm_m_s": {"300 K": [0.096, 0.95, 8.8, null], "600 K": [0.092, 0.92, 8.6, null], "900 K": [0.091, 0.88, 8.4, null]}, "conductivity_over_relaxation_time_by_axis_1e18_per_ohm_m_s": {"a": {"300 K": [0.13, 1.3, 12, null], "600 K": [0.13, 1.3, 12, null], "900 K": [0.13, 1.2, 12, null]}, "c": {"300 K": [0.019, 0.19, 1.8, null], "600 K": [0.018, 0.18, 1.8, null], "900 K": [0.019, 0.18, 1.8, null]}}, "undoped_seebeck_coefficient_microvolt_per_K": {"600 K": -358, "900 K": -239}, "undoped_seebeck_coefficient_with_scattering_by_density_of_states_microvolt_per_K": {"600 K": -786, "900 K": -557}, "undoped_seebeck_coefficient_by_axis_microvolt_per_K": {"a": {"600 K": -449, "900 K": -303}, "c": {"600 K": 307, "900 K": 233}}, "undoped_conductivity_over_relaxation_time_1e18_per_ohm_m_s": {"600 K": 0.00037, "900 K": 0.018}, "undoped_conductivity_over_relaxation_time_by_axis_1e18_per_ohm_m_s": {"a": {"600 K": 0.00049, "900 K": 0.024}, "c": {"600 K": 0.00013, "900 K": 0.0064}}, "undoped_carriers_of_each_sign_per_cm3": {"600 K": 2900000000000000.0, "900 K": 1.4e+17}, "fermi_level_above_the_conduction_band_bottom_eV": {"300 K": [-0.05, 0.03, 0.19, null], "600 K": [-0.15, -0.02, 0.18, null], "900 K": [-0.27, -0.09, 0.15, null]}, "conductivity_mass_in_electron_masses": {"300 K": [0.29, 0.3, 0.32, null], "600 K": [0.31, 0.31, 0.33, null], "900 K": [0.32, 0.32, 0.34, null]}, "seebeck_mass_in_electron_masses": {"300 K": [0.39, 0.39, 0.4, null], "600 K": [0.4, 0.4, 0.4, null], "900 K": [0.4, 0.4, 0.41, null]}, "highest_power_factor_over_relaxation_time_1e10_W_per_m_K2_s": {"300 K": 3.5, "600 K": 9.6, "900 K": 17}, "doping_at_that_power_factor_per_cm3": {"300 K": 2e+19, "600 K": 6e+19, "900 K": 1e+20}, "seebeck_coefficient_at_that_power_factor_microvolt_per_K": {"300 K": -134, "600 K": -134, "900 K": -134}, "gap_of_these_bands_eV": 0.98}, "structure": {"origin_choice": 2, "cell": {"a": 4.457, "c": 9.209}, "sites": [["Mg", "4a", 0, 0.75, 0.125], ["Zr", "4b", 0, 0.25, 0.375], ["N", "8e", 0, 0.25, 0.1347]], "relaxed_in": "r²SCAN", "starting_structure": "a calculated one from the Materials Project"}, "ground_state": {"method": "r²SCAN", "program": "dft", "energy_above_hull_meV_per_atom": 0, "magnetic_order": "none"}, "notes_on_the_results": {"notes": ["The undoped crystal's own electrons and holes change the coefficient by 10 μV/K or more up to 10¹⁸ per cm³ at 900 K, and the second set's often at heavier doping and lower temperature too. Those values hang on the gap, and on giving electrons and holes the same relaxation time. r²SCAN usually makes a gap too narrow. HSE06 gives these bands a gap of 1.57 eV.", "The bands have a gap of 0.98 eV, against a gap of 1.01 eV without spin–orbit coupling.", "Within 0.3 eV of their bottom, the conduction bands have minima at Γ (one valley).", "The undoped values hang on the gap, and the coefficient above all on the assumption that electrons and holes have the same relaxation time. At 600 K they hold only for a perfect crystal, since a real one's defects can outnumber so few carriers. At 300 K the gap is too wide for the sums to give them.", "A null Seebeck coefficient at one doping is where the Fermi level would lie over 0.5 eV beyond the gap, which wasn't calculated.", "The remaining notes are on the crystal's structure and ground state.", "At its size, the gap in r²SCAN is typically 20 to 40% too narrow, by our tests, and can be under half the real one."]}, "run_times": {"this_property": ["r²SCAN+SOC single point with band energies, 3 runs (8 atoms, 5×5×5 k-mesh): from 7 s (bands at 48 k-points) to 8 s (bands at 51 k-points) on 16 vCPUs (AMD EPYC), summing to 22 s.", "BoltzTraP2, band interpolation and Boltzmann transport (8 atoms, 9 bands, 135 irreducible k-points): 6 s on 4 vCPUs (Intel Xeon).", "BoltzTraP2, band interpolation and search for valleys (8 atoms, 9 bands, 135 irreducible k-points): 3 s on 4 vCPUs (Intel Xeon).", "Together these used 6.5 vCPU-minutes."]}}